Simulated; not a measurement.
{"formula": "CuZn2AlTe4", "space_group": "I-42m", "property": "band gap", "method": {"name": "HSE06, without phonons or spin–orbit coupling, but for the values that name the coupling", "program": "dft", "known_error": "In our tests on 80 compounds of Cu or Ag, HSE06 missed the measured gap by 0.35 eV on average, and was usually too narrow."}, "notes": ["The change that spin–orbit coupling makes to the gap is from HSE06 made self-consistent with it."], "values": {"band_gap_eV": 2.26, "gap_type": "direct", "valence_top_at": "Γ", "conduction_bottom_at": "Γ", "least_direct_gap_eV": 2.26, "band_gap_with_spin_orbit_eV": 2.01, "least_direct_gap_with_spin_orbit_eV": 2.01}, "structure": {"cell": {"a": 6.048, "c": 12.057}, "sites": [["Cu", "2a", 0, 0, 0], ["Zn", "4d", 0, 0.5, 0.25], ["Al", "2b", 0, 0, 0.5], ["Te", "8i", 0.2457, 0.2457, 0.1226]], "relaxed_in": "r²SCAN+rVV10", "starting_structure": "a calculated one from the Alexandria database"}, "ground_state": {"method": "r²SCAN+rVV10", "program": "dft", "energy_above_hull_meV_per_atom": 0, "band_gap_eV": 1.69, "band_gap_with_spin_orbit_eV": 1.51, "magnetic_order": "none"}, "run_times": {"this_property": ["HSE06 single point with band energies (8 atoms, 75 k-points, bands at 4 k-points): 85 s on 16 vCPUs (Intel Xeon).", "HSE06 single point (8 atoms, 16 k-points): 11 s on 16 vCPUs (AMD EPYC).", "HSE06+SOC single point (8 atoms, 16 k-points): 58 s on 16 vCPUs (AMD EPYC).", "Together these used 41 vCPU-minutes."]}}